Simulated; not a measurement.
{"formula": "TaWTe4", "space_group": "Cm", "property": "surface energy and work function", "of": {"face": "(1 0 0)", "terminations": ["Te, with Te at 0.67 Å and W at 1.98 Å beneath it as cut", "Te, with Te at 0.69 Å and Ta at 2.00 Å beneath it as cut"]}, "method": {"name": "r²SCAN+rVV10 on a slab", "program": "dft", "known_error": "In our r²SCAN tests, work functions were 0.2 eV too low on average and up to 0.7 (37 faces of 16 crystals), and five elements' mean surface energies within 21% of measurement; compounds' are untested."}, "notes": ["The surface stress is rough: in our test on one face of a metal, it went from 0.8 to 1.9 N/m with the mesh and the thickness.", "Layers, chains or molecules can stay where the learned potential left them, with forces under the limit, so the outer atoms' moves are unsure.", "The cut breaks no bond between nearest neighbours.", "The slab's two sides differ, so its energy and stress are their means, and any pair of numbers is in the order of the terminations.", "The slab is bare and stoichiometric. A learned potential (PET-OMat) chose its cut and starting positions, from which r²SCAN+rVV10 relaxed it, with its middle held. A reconstruction may have been missed, and no other thickness was tried.", "The values leave out spin–orbit coupling."], "values": {"mean_surface_energy_J_per_m2": 0.21, "cleavage_energy_meV_per_A2": 26.8, "work_function_eV": [5.01, 5.08], "mean_tensile_surface_stress_averaged_over_directions_N_per_m": 0.7, "outer_atoms_move_out_from_slab_middle_A": [{"Te": -0.01}, {"Te": 0.01}]}, "structure": {"cell": {"a": 14.5, "b": 3.541, "c": 6.491, "beta": 109.9}, "sites": [["Ta", "2a", 0, 0, 0], ["W", "2a", 0.4867, 0, 0.6319], ["Te", "2a", 0.0961, 0, 0.4724], ["Te", "2a", 0.3904, 0, 0.1705], ["Te", "2a", 0.6468, 0, 1.0092], ["Te", "2a", 0.8417, 0, 0.6173]], "relaxed_in": "r²SCAN+rVV10", "starting_structure": "a calculated one from the Alexandria database", "slab": {"atoms": 12, "thickness_A": 13.6, "surface_cell": {"a": 3.54, "b": 6.49, "gamma": 90.0}}}, "ground_state": {"method": "r²SCAN+rVV10", "program": "dft", "energy_above_hull_meV_per_atom": 10, "magnetic_order": "none"}, "run_times": {"this_property": ["The learned potential PET-OMat, first guess at the structure, which DFT may not use (6 atoms): 13 s on 4 vCPUs (AMD EPYC).", "The learned potential PET-OMat, screening and relaxations of candidate slabs, 2 runs (at most 112 atoms): 30 s (1 face) and 2.1 min (13 faces) on 16 vCPUs (AMD EPYC).", "r²SCAN+rVV10 relaxation in a fixed cell, 2 runs (cell with vacuum, 6 steps): 34 s (12 atoms, 66 k-points) and 3.5 min (30 atoms, 33 k-points) on 16 vCPUs (Intel Xeon).", "r²SCAN+rVV10 single point, 4 runs: from 19 s (6 atoms, 1,440 k-points) to 3.1 min (30 atoms, 64 k-points, cell with vacuum) on 16 vCPUs, summing to 5.3 min.", "Together these used 3.2 vCPU-hours.", "These runs were for 2 cuts of its faces together."]}}